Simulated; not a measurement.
{"formula": "Ni3Au2In2", "space_group": "R-3m", "property": "optical response and colour of a metal", "method": {"name": "r²SCAN", "program": "dft", "known_error": "In our tests on 21 metals, its reflectance near 633 nm missed the measured one by 4 percentage points in the median, but by 19 to 28 in copper, TiN and AuAl₂, and in an earlier test by 38 in VN."}, "notes": ["The spectrum is that of independent particles, without local fields or spin–orbit coupling. The free electrons' damping isn't calculated, but taken as 0.1 eV. The transitions between bands are smeared by 0.1 eV, and their lifetimes, which would smooth peaks and dips, are left out.", "A reflectance is a flat surface's at normal incidence, and the colour is that of its mirror reflection in daylight. They and ε are means over polarisations. The film is free-standing and has that mean ε, and the sunlight is AM1.5G. The sphere is far smaller than the wavelength, and a value for a range is a mean over photon energy. The dip is the lowest clear local minimum from 390 to 750 nm, and its place is only rough.", "r²SCAN puts the filled d bands of Au too high, so any transitions from them begin too low, in a true metal by some tenths of an eV.", "The lowest plasmon is taken as the first energy at which ε₁ rises through zero with an ε₂ under 2, or under 5 if that zero is sharp. The strongest peak of energy loss can lie far higher. Over 8 eV ε₁ often grazes zero, so the plasmon can be many eV wide, and another zero could have counted. Its energy hasn't been tested against measurement."], "structure": {"cell": {"a": 4.342, "c": 20.233}, "sites": [["Ni", "3a", 0, 0, 0], ["Ni", "6c", 0, 0, 0.2589], ["Au", "6c", 0, 0, 0.1301], ["In", "6c", 0, 0, 0.3897]], "relaxed_in": "r²SCAN", "starting_structure": "a calculated one from the Alexandria database"}, "values": {"unscreened_plasma_energy_of_free_electrons_eV": 5.83, "least_unscreened_plasma_energy_over_polarisations_eV": 5.72, "polarisation_of_plasmon_and_onset": "none, as they are those of the mean ε", "lowest_plasmon_eV": 11.41, "interband_onset_eV": null, "reflectance_percent": {"450 nm": 50, "550 nm": 44, "633 nm": 57, "650 nm": 58}, "permittivity_at_633_nm": {"ε1": -5.5, "ε2": 12}, "dip_in_reflectance": {"wavelength_nm": 520, "reflectance_percent": 42}, "interband_ε2": {"0.5 eV": 57, "0.75 eV": 26, "1 eV": 23, "1.25 eV": 19, "1.5 eV": 16, "2 eV": 11, "3 eV": 12, "5 eV": 7.4}, "plasmonic_quality_−ε1/ε2_at_633_nm": 0.46, "colour_CIELAB": {"L*": 74, "a*": 10, "b*": -2, "C*": 10}, "sunlight_absorbed_by_an_opaque_piece_percent": 37, "daylight_through_a_10_nm_film_percent": 37, "width_of_hyperbolic_range_eV": 0.0, "absorption_of_a_small_sphere_in_water_um2_per_um3": {"400 to 700 nm": 21, "700 to 1350 nm": 5.9}, "mean_interband_ε2_from_800_to_2500_nm": 25}, "ground_state": {"method": "r²SCAN", "program": "dft", "energy_above_hull_meV_per_atom": 108, "magnetic_order": "none"}, "notes_on_the_results": {"notes": ["The free electrons' plasma energy is 5.83 eV (5.9 across c and 5.7 along c). The mean ε₁ first rises through zero at 2.29 eV, but with an ε₂ of 10 that is too damped to count as a plasmon. The lowest zero that is sharp, or has little loss, is the plasmon at 11.41 eV.", "Up to 8 eV, the mean ε₂ of the transitions between bands has a local peak of 14 at 2.6 eV. It is already over 1 at 0.3 eV, the lowest energy that is looked at, so no onset is given. A clear window, in which it stays under 1 just above the plasmon, is looked for only where the plasmon lies under 5 eV.", "Between 0.5 and 5 eV, a small sphere of it in water absorbs with its most prominent peak at 2.20 eV, where its cross-section for each volume is 22 μm² per μm³ and ε is −1.8 + 9.4i. By 5 eV that cross-section has risen further, to 62. The sphere's plasmon needs ε₁ near −3.5 and a small ε₂.", "From 3.49 eV to 4.22 eV, ε₁ is negative for one polarisation and positive for another, and that is the widest of several such stretches. But to count as hyperbolic it has to be larger in size than ε₂ in both, and no such range is 0.05 eV wide. Within that stretch it comes nearest at 3.75 eV, where ε is −1.6 + 8.9i across c and 1.6 + 8.5i along c."]}, "run_times": {"this_property": ["r²SCAN single point with independent-particle optics (7 atoms, 500 k-points, 110 bands, k·p interpolation between the k-points): 72 s on 4 vCPUs (AMD EPYC)."]}}